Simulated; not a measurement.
{"series": "recombinative desorption, as the reaction changes (crystal: Ge; face: (001)-2×1; cover of the other sites: none; site: neighbouring atoms of two dimers in one row; a guest atom: with one Sb atom as the first atom's partner in its dimer)", "what_changes": "the reaction", "about": "These values are gathered from the members' own records, and the series may have further members that aren't given here. A pair of members is compared in the methods that have both. The methods disagree on it if two put it in opposite orders, each by more than any stated margin, and it's otherwise too close to tell if one is within that margin. Signs are counted likewise. A percentage is null where the mean size is within the margin. Agreement between methods doesn't show that they're right.", "quantities": [{"quantity": "the largest rise on the whole way from the reactants to the products, any desorption included, in eV", "methods_and_checks": ["Plane-wave PAW DFT on slabs in the DFT code, with no zero-point terms. A learned potential proposed the structures, r²SCAN+rVV10 converged them, and any other method is a single point on those. This sort of step missed our check against measurements. Against 6 measured barriers to the desorption of H₂ from Si, Ge and diamond, and of HCl and HBr from Ge, with zero-point terms added and the lowest of our mechanisms for each, r²SCAN+rVV10 was off by 0.33 eV on average (15% of their mean size), and too high in 4. On the same structures the error was 0.34 eV (15%) in HSE06-D3(BJ), 0.43 eV (19%) in rev-vdW-DF2, 0.49 eV (21%) in RPBE. Of 8 differences over 0.3 eV between those cases, r²SCAN+rVV10 had the right sign in 8, and was off by 0.63 eV (39%) on average. Most of the references rest on desorption peaks with an assumed prefactor, and are uncertain by about 15%. The largest misses, on diamond, are each for one mechanism. RPBE has no dispersion term, so can put a state that dispersion binds, as it does a large adsorbed molecule, far too high. The methods' agreement is therefore also counted without it."], "members": [{"member": "Cl* + H* → HCl(g), at neighbouring atoms of two dimers in one row (Ge–Cl and Ge–H)", "note": "No saddle was found.", "r²SCAN+rVV10": 2.05, "HSE06-D3(BJ)": 2.01, "rev-vdW-DF2": 1.68, "RPBE": 1.39}, {"member": "H* + H* → H₂(g), at neighbouring atoms of two dimers in one row (Ge–H and Ge–H)", "r²SCAN+rVV10": 1.64, "HSE06-D3(BJ)": 1.7, "rev-vdW-DF2": 1.33, "RPBE": 1.39}], "agreement": {"margin": 0.03, "all methods but RPBE": {"on_each_member's_sign": {"agree": 2, "disagree": 0}, "on_each_pair's_order": {"agree": 1, "disagree": 0}}, "all methods": {"on_each_member's_sign": {"agree": 2, "disagree": 0}, "on_each_pair's_order": {"agree": 0, "disagree": 0, "too_close_to_tell": 1}}, "HSE06-D3(BJ) against r²SCAN+rVV10": {"on_each_member's_sign": {"agree": 2, "disagree": 0}, "on_each_pair's_order": {"agree": 1, "disagree": 0}, "mean_difference": 0.01, "mean_absolute_difference_as_percent_of_the_mean_size": 2.7, "mean_absolute_difference_in_changes_between_members_as_percent_of_their_mean_size": 24.4}, "rev-vdW-DF2 against r²SCAN+rVV10": {"on_each_member's_sign": {"agree": 2, "disagree": 0}, "on_each_pair's_order": {"agree": 1, "disagree": 0}, "mean_difference": -0.34, "mean_absolute_difference_as_percent_of_the_mean_size": 18.4, "mean_absolute_difference_in_changes_between_members_as_percent_of_their_mean_size": 14.6}, "RPBE against r²SCAN+rVV10": {"on_each_member's_sign": {"agree": 2, "disagree": 0}, "on_each_pair's_order": {"agree": 0, "disagree": 0, "too_close_to_tell": 1}, "mean_difference": -0.455, "mean_absolute_difference_as_percent_of_the_mean_size": 24.7, "mean_absolute_difference_in_changes_between_members_as_percent_of_their_mean_size": 100.0}}}, {"quantity": "the reaction energy, in eV", "methods_and_checks": ["Plane-wave PAW DFT on slabs in the DFT code, with no zero-point terms. A learned potential proposed the structures, r²SCAN+rVV10 converged them, and any other method is a single point on those. This sort of step missed our check against measurements. Against 6 measured barriers to the desorption of H₂ from Si, Ge and diamond, and of HCl and HBr from Ge, with zero-point terms added and the lowest of our mechanisms for each, r²SCAN+rVV10 was off by 0.33 eV on average (15% of their mean size), and too high in 4. On the same structures the error was 0.34 eV (15%) in HSE06-D3(BJ), 0.43 eV (19%) in rev-vdW-DF2, 0.49 eV (21%) in RPBE. Of 8 differences over 0.3 eV between those cases, r²SCAN+rVV10 had the right sign in 8, and was off by 0.63 eV (39%) on average. Most of the references rest on desorption peaks with an assumed prefactor, and are uncertain by about 15%. The largest misses, on diamond, are each for one mechanism. RPBE has no dispersion term, so can put a state that dispersion binds, as it does a large adsorbed molecule, far too high. The methods' agreement is therefore also counted without it."], "members": [{"member": "Cl* + H* → HCl(g), at neighbouring atoms of two dimers in one row (Ge–Cl and Ge–H)", "r²SCAN+rVV10": 2.05, "HSE06-D3(BJ)": 2.01, "rev-vdW-DF2": 1.68, "RPBE": 1.39}, {"member": "H* + H* → H₂(g), at neighbouring atoms of two dimers in one row (Ge–H and Ge–H)", "r²SCAN+rVV10": 1.31, "HSE06-D3(BJ)": 1.29, "rev-vdW-DF2": 0.88, "RPBE": 0.76}], "agreement": {"margin": 0.03, "all methods but RPBE": {"on_each_member's_sign": {"agree": 2, "disagree": 0}, "on_each_pair's_order": {"agree": 1, "disagree": 0}}, "all methods": {"on_each_member's_sign": {"agree": 2, "disagree": 0}, "on_each_pair's_order": {"agree": 1, "disagree": 0}}, "HSE06-D3(BJ) against r²SCAN+rVV10": {"on_each_member's_sign": {"agree": 2, "disagree": 0}, "on_each_pair's_order": {"agree": 1, "disagree": 0}, "mean_difference": -0.03, "mean_absolute_difference_as_percent_of_the_mean_size": 1.8, "mean_absolute_difference_in_changes_between_members_as_percent_of_their_mean_size": 2.7}, "rev-vdW-DF2 against r²SCAN+rVV10": {"on_each_member's_sign": {"agree": 2, "disagree": 0}, "on_each_pair's_order": {"agree": 1, "disagree": 0}, "mean_difference": -0.4, "mean_absolute_difference_as_percent_of_the_mean_size": 23.8, "mean_absolute_difference_in_changes_between_members_as_percent_of_their_mean_size": 8.1}, "RPBE against r²SCAN+rVV10": {"on_each_member's_sign": {"agree": 2, "disagree": 0}, "on_each_pair's_order": {"agree": 1, "disagree": 0}, "mean_difference": -0.605, "mean_absolute_difference_as_percent_of_the_mean_size": 36.0, "mean_absolute_difference_in_changes_between_members_as_percent_of_their_mean_size": 14.9}}}]}